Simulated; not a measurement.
{"formula": "MnPt4Zn3", "space_group": "I4/mmm", "property": "plasma frequency and Fermi velocity", "method": {"name": "r²SCAN", "program": "The DFT code and BoltzTraP2 26.3.1", "known_error": "In our tests on 28 metals, its plasma frequencies missed the measured ones by 13% in the median and were mostly too high, most of all in the magnets Fe and FeSn, at 1.7 and 2.6 times the measured."}, "notes": ["BoltzTraP2 interpolated the bands from 98 irreducible k-points. The sums over the Fermi surface are at 300 K, without spin–orbit coupling. The plasma frequency is Drude's, unscreened. All electrons are taken to have one mean free path λ, which isn't calculated. Correlations that make electrons heavier are left out.", "These are the figures of the magnetic order that is given, and can change much with that order.", "The remaining notes are on the crystal's structure and ground state.", "r²SCAN can give a metal moments that are too large, or that the real one lacks, and can choose the wrong order."], "structure": {"cell": {"a": 4.045, "c": 14.011}, "sites": [["Mn", "2a", 0, 0, 0], ["Pt", "8g", 0, 0.5, 0.1268], ["Zn", "2b", 0, 0, 0.5], ["Zn", "4e", 0, 0, 0.2507]], "relaxed_in": "r²SCAN", "starting_structure": "a calculated one from the Alexandria database"}, "values": {"plasma_frequency_eV": 4.37, "rms_fermi_velocity_1e5_m_per_s": 7.18, "resistivity_times_mean_free_path_1e-16_ohm_m2": 20.5, "lowest_plasma_frequency_eV": 4.07, "highest_plasma_frequency_eV": 4.91, "resistivity_times_mean_free_path_along_best_axis_1e-16_ohm_m2": 17.0, "resistivity_times_mean_free_path_along_worst_axis_1e-16_ohm_m2": 22.9}, "ground_state": {"method": "r²SCAN", "program": "dft", "energy_above_hull_meV_per_atom": 3, "magnetic_order": "antiferromagnetic"}, "notes_on_the_results": {"notes": ["The plasma frequency is 4.07 eV in the ab plane and 4.91 along c, with a root mean square of 4.37. On their own k-mesh, these sums have 0.20 states per eV and atom at the Fermi level.", "The resistivity times λ is 22.9 × 10⁻¹⁶ Ω m² in the ab plane and 17.0 along c, with a harmonic mean of 20.5."]}, "run_times": {"this_property": ["r²SCAN single point with band energies, 3 runs (16 atoms, 392 k-points, spin-polarised): from 19 s (bands at 45 k-points) to 81 s (bands at 320 k-points) on 16 vCPUs (AMD EPYC), summing to 2.1 min.", "BoltzTraP2, band interpolation and Boltzmann transport, 2 runs (16 atoms, 22 bands): 20 s (45 irreducible k-points) and 21 s (98 irreducible k-points) on 4 vCPUs (AMD EPYC).", "Together these used 37 vCPU-minutes."]}}